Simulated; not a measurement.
{"formula": "WB2", "space_group": "P6_3/mmc", "property": "surface energy and work function", "of": {"face": "(1 0 -1 2)", "termination": "W, with B at 0.25 Å beneath it as cut"}, "method": {"name": "r²SCAN on a slab", "program": "dft", "known_error": "In our r²SCAN tests, work functions were 0.2 eV too low on average and up to 0.7 (37 faces of 16 crystals), and five elements' mean surface energies within 21% of measurement; compounds' are untested."}, "notes": ["The surface stress is rough: in our test on one face of a metal, it went from 0.8 to 1.9 N/m with the mesh and the thickness.", "The slab is bare and stoichiometric. A learned potential (PET-OMat) chose its cut and starting positions, from which r²SCAN relaxed it. A reconstruction may have been missed, and no other thickness was tried.", "The values leave out spin–orbit coupling.", "The remaining notes are on the crystal's structure and ground state.", "A real form can lie above another if it is made at high pressure or temperature. DFT can also misrank two forms, as r²SCAN puts rutile above anatase, and hcp Co above bcc."], "values": {"surface_energy_J_per_m2": 2.44, "work_function_eV": 4.69, "tensile_surface_stress_averaged_over_directions_N_per_m": 2.9, "outer_atoms_move_out_from_slab_middle_A": {"W": -0.28}}, "structure": {"cell": {"a": 3.012, "c": 13.95}, "sites": [["W", "4f", "1/3", "2/3", 0.6355], ["B", "2b", 0, 0, 0.25], ["B", "2c", "1/3", "2/3", 0.25], ["B", "4f", "1/3", "2/3", 0.0233]], "relaxed_in": "r²SCAN", "starting_structure": "a measured one from the Crystallography Open Database", "slab": {"atoms": 60, "thickness_A": 12.2, "surface_cell": {"a": 3.01, "b": 14.89, "gamma": 90.0}}}, "ground_state": {"method": "r²SCAN", "program": "dft", "energy_above_hull_meV_per_atom": 34, "magnetic_order": "none"}, "notes_on_the_results": {"notes": ["The cut breaks 35.7 W–B (2.34 to 2.36 Å), 22.3 W–W (3.01 to 3.19 Å) and 8.9 B–B (1.74 to 1.86 Å) bonds per nm², for the two new faces together.", "The remaining notes are on the crystal's structure and ground state.", "The crystal lies 34 meV per atom above another structure of this formula, one from our own calculations in space group P6_3/mmc too but with its atoms arranged differently."]}, "run_times": {"this_property": ["The learned potential PET-OMat, screening and relaxations of candidate slabs, 4 runs: from 29 s (at most 112 atoms, 1 face) to 3.6 min (at most 112 atoms, 13 faces) on 16 vCPUs (AMD EPYC), summing to 6.2 min.", "r²SCAN relaxation in a fixed cell, 4 runs (cell with vacuum): from 9 s (12 atoms, 144 k-points, 4 steps) to 11 min (96 atoms, 18 k-points, 7 steps) on 16 vCPUs (AMD EPYC), summing to 18 min.", "r²SCAN single point, 4 runs: from 57 s (24 atoms, 900 k-points) to 3.9 min (96 atoms, 36 k-points, cell with vacuum) on 16 vCPUs, summing to 7.3 min.", "r²SCAN single point, 4 runs (12 atoms): from 9 s (1,620 k-points) to 85 s (1,944 k-points) on 4 vCPUs (AMD EPYC), summing to 2.6 min.", "Together these used 8.4 vCPU-hours.", "These runs were for 4 cuts of its faces together."]}}